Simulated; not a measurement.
{"formula": "Ti3WMo2B4", "space_group": "Amm2", "property": "plasma frequency and Fermi velocity", "method": {"name": "r²SCAN", "program": "The DFT code and BoltzTraP2 26.3.1", "known_error": "In our tests on 28 metals, its plasma frequencies missed the measured ones by 13% in the median and were mostly too high, most of all in the magnets Fe and FeSn, at 1.7 and 2.6 times the measured."}, "notes": ["BoltzTraP2 interpolated the bands from 730 irreducible k-points. The sums over the Fermi surface are at 300 K, without spin–orbit coupling. The plasma frequency is Drude's, unscreened. All electrons are taken to have one mean free path λ, which isn't calculated. Correlations that make electrons heavier are left out."], "values": {"plasma_frequency_eV": 3.91, "rms_fermi_velocity_1e5_m_per_s": 4.41, "resistivity_times_mean_free_path_1e-16_ohm_m2": 14.7, "lowest_plasma_frequency_eV": 3.04, "highest_plasma_frequency_eV": 5.23, "resistivity_times_mean_free_path_along_best_axis_1e-16_ohm_m2": 8.38, "resistivity_times_mean_free_path_along_worst_axis_1e-16_ohm_m2": 23.7}, "structure": {"cell": {"a": 3.155, "b": 8.444, "c": 8.477}, "sites": [["Ti", "2a", 0, 0, 0], ["Ti", "4e", 0.5, 0.2482, 0.0757], ["W", "2a", 0, 0, 0.6469], ["Mo", "4d", 0, 0.1766, 0.3265], ["B", "2b", 0.5, 0, 0.2179], ["B", "2b", 0.5, 0, 0.4362], ["B", "4e", 0.5, 0.1083, 0.8238]], "relaxed_in": "r²SCAN", "starting_structure": "a calculated one, made by putting other elements into a structure from the Materials Project or the Crystallography Open Database and relaxing it with the learned potential PET-OMat"}, "ground_state": {"method": "r²SCAN", "program": "dft", "energy_above_hull_meV_per_atom": 37, "magnetic_order": "none"}, "notes_on_the_results": {"notes": ["The plasma frequency is 5.23 eV along a, 3.06 along c and 3.04 along b, with a root mean square of 3.91. On their own k-mesh, these sums have 0.34 states per eV and atom at the Fermi level.", "The resistivity times λ is 8.38 × 10⁻¹⁶ Ω m² along a, 23.2 along c and 23.7 along b, with a harmonic mean of 14.7."]}, "run_times": {"this_property": ["r²SCAN single point with band energies (10 atoms, 400 k-points, bands at 118 k-points): 24 s on 4 vCPUs (AMD EPYC).", "r²SCAN single point with band energies, 4 runs (10 atoms, 400 k-points): from 12 s (bands at 300 k-points) to 15 s (bands at 730 k-points) on 16 vCPUs (AMD EPYC), summing to 56 s.", "BoltzTraP2, band interpolation and Boltzmann transport, 3 runs (10 atoms, 6 bands): from 3 s (118 irreducible k-points) to 5 s (730 irreducible k-points) on 4 vCPUs (Intel Xeon), summing to 12 s.", "Together these used 17 vCPU-minutes."]}}